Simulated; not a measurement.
{"formula": "Na4Pt3O8", "space_group": "R-3m", "property": "band gap", "method": {"name": "HSE06, without phonons or spin–orbit coupling, but for the values that name the coupling", "program": "dft", "known_error": "We have no test on such crystals, and in our tests on nine compounds of Pd, Pt or Ir without moments, none an oxide, fluoride or chloride, HSE06 missed the measured gap by 0.3 eV on average, either way."}, "notes": ["If this gap lies between the filled and the empty d levels of Pt, excitations within that shell can absorb light far below it.", "HSE06's band edges were sought on its k-mesh, at points where the ground state's bands lie at or near their edges, and where its own levels pointed to a narrower gap. So a place that symmetry doesn't fix is usually taken from those bands, and is only rough.", "The change that spin–orbit coupling makes to the gap is from HSE06 made self-consistent with it.", "Coordinates of k are in the reciprocal axes of the conventional cell."], "structure": {"cell": {"a": 6.211, "c": 16.969}, "sites": [["Na", "3a", 0, 0, 0], ["Na", "3b", 0, 0, 0.5], ["Na", "6c", 0, 0, 0.3544], ["Pt", "9d", 0.5, 0, 0.5], ["O", "6c", 0, 0, 0.2224], ["O", "18h", 0.1523, 0.8477, 0.1012]], "relaxed_in": "r²SCAN", "starting_structure": "a calculated one from the Alexandria database"}, "values": {"band_gap_eV": 2.85, "gap_type": "direct", "valence_top_at": "near k = (0, 0.41, 1.03)", "conduction_bottom_at": "near k = (0, 0.41, 1.03)", "least_direct_gap_eV": 2.85, "band_gap_with_spin_orbit_eV": 2.92, "least_direct_gap_with_spin_orbit_eV": 2.92}, "ground_state": {"method": "r²SCAN", "program": "dft", "energy_above_hull_meV_per_atom": 42, "band_gap_eV": 1.41, "band_gap_with_spin_orbit_eV": 1.46, "magnetic_order": "none"}, "notes_on_the_results": {"notes": ["The valence bands are as high at the zone-boundary point k = (0, 0.5, 1), to within 0.01 eV."]}, "run_times": {"this_property": ["HSE06 single point with band energies, 2 runs (15 atoms, bands at 3 k-points): 15 s (25 k-points) and 28 s (108 k-points) on 16 vCPUs.", "HSE06+SOC single point with band energies (15 atoms, 25 k-points, bands at 3 k-points): 92 s on 16 vCPUs (AMD EPYC 9R14).", "Together these used 36 vCPU-minutes."]}}